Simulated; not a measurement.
{"formula": "Mg5In2Sn2", "space_group": "C2/m", "property": "Mössbauer parameters", "of": {"nucleus": "119Sn"}, "method": {"name": "r²SCAN", "program": "dft", "known_error": "In our tests its isomer shifts missed 27 measured ones by 0.12 mm/s on average, and its splittings were typically a quarter off, and too large for tin(II)."}, "notes": ["The parameters are for atoms at rest. Velocities are for the γ ray of 23.87 keV. The splitting has the sign of eQVzz, for the excited level's tabulated quadrupole moment Q of −132 mb (Stone, IAEA, INDC(NDS)-0833, 2021).", "The isomer shift is against CaSnO₃ or SnO₂, from the density at the nucleus by a straight line that is fitted to the measured shifts of 27 sites. How well it ranks similar crystals hasn't been tested.", "Spin–orbit coupling is left out, which can move the gradients at and beside In and Sn. In our tests it moved some heavy elements' by next to nothing, and Bi's in Bi₂Se₃ by over half."], "values": {"sites": {"Sn": {"isomer_shift_mm_per_s": 2.11, "quadrupole_splitting_mm_per_s": 0.45, "Vzz_1e21_V_per_m2": -5.06, "asymmetry": 0.66, "Vzz_axis": "at 28° to its shortest bond (to Mg)"}}}, "structure": {"cell": {"a": 15.712, "b": 4.479, "c": 6.257, "beta": 100.1}, "sites": [["Mg", "2a", 0, 0, 0], ["Mg", "4i", 0.1988, 0, 0.1132], ["Mg", "4i", 0.4092, 0, 0.6633], ["In", "4i", 0.1932, 0, 0.5982], ["Sn", "4i", 0.3985, 0, 0.1674]], "relaxed_in": "r²SCAN", "starting_structure": "a calculated one from the Alexandria database"}, "ground_state": {"method": "r²SCAN", "program": "dft", "energy_above_hull_meV_per_atom": 114, "magnetic_order": "none"}, "notes_on_the_results": {"notes": ["By Löwdin's projections, Sn's valence shell holds 1.67 s and 3.73 p electrons, of which the p orbital along the axis of Vzz holds 1.37 electrons, and the two across it 1.18 each on average. These counts move charge from anions to cations, so they compare only between sites with like neighbours, and to about 0.03 electron. In our tests an imbalance of under 0.2 electron followed the gradient poorly. In a few test crystals an s electron was worth about +3.6 mm/s of shift, and a p electron −0.4."]}, "run_times": {"this_property": ["r²SCAN single point with electric field gradients, 2 runs (9 atoms): 14 s (864 k-points) and 25 s (1,920 k-points) on 16 vCPUs (AMD EPYC).", "r²SCAN single point (9 atoms, 480 k-points): 9 s on 16 vCPUs (AMD EPYC).", "Together these used 13 vCPU-minutes."]}}